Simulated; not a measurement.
{"formula": "Sm2ReC2", "space_group": "Pnma", "property": "orbital make-up of the electronic states", "method": {"name": "r²SCAN, with Löwdin's projections of the states", "program": "our DFT code", "known_error": "In our tests on 61 crystals, our DFT code and VASP agreed within 0.05 eV on a centre and 1 point on a share nine times in ten, but another choice of orbitals often changes a share by 10 to 60% of itself, and typically moves a centre by 0.1 eV, or by 0.3 for an early metal's d and 0.7 for a metal's p."}, "notes": ["Our DFT code projects the states on free atoms' orbitals, made orthogonal by Löwdin's method, and our own script averages over energy, so counts and shares are approximate.", "A shell's centre is the mean energy of the middle 80% of its filled states, over all its element's atoms, and its marks are the means around their 10% and 90% points. Its count includes its share of the bonds, so a formally empty shell has one too.", "Energies are from the Fermi level, and states are counted down to −12 eV, or −17 for Sm 5d and C 2p. A shell may have gaps between its marks, so its centre is a mean and needn't be a level. Weight in a distant band can pull a mark far out, and the centre too.", "Densities of states are of both spins, and are converged to about 5%, except beside narrow peaks and in dips. Those at the Fermi level are averaged over about 0.1 eV, so beside a steep edge they take in its tail.", "The rest of the states lies in shells that aren't named, such as most elements' outer s, or in no orbital, as between the atoms. Most metals' empty p shells aren't projected on, so their neighbours' counts and shares take in part of that weight.", "The d shell of Sm is wide enough to take in part of the neighbours' states, so its weight in the filled states and at the Fermi level can be too high.", "These states are calculated without spin–orbit coupling, which would split Re 5d.", "The remaining notes are on the crystal's structure and ground state.", "Sm is calculated as trivalent, with its 4f electrons held in the core, so their moment and levels are left out. Its PAW file is pslibrary's, regenerated with an added f projector that was set by agreement with VASP.", "The ground state's values with spin–orbit coupling are our DFT code's without it, plus the changes that VASP finds in r²SCAN, since our DFT code can't add it with our PAW files that hold 4f electrons in the core."], "values": {"filled_shells": {"Sm 5d": {"electrons_per_atom": 2.1, "centre_eV": -2.6, "lower_mark_eV": null, "upper_mark_eV": -0.5}, "Re 5d": {"electrons_per_atom": 5.7, "centre_eV": -3.24, "lower_mark_eV": null, "upper_mark_eV": -1.0}, "C 2p": {"electrons_per_atom": 3.2, "centre_eV": -3.32, "lower_mark_eV": -5.1, "upper_mark_eV": -1.6}}, "states_at_the_fermi_level_per_eV_per_atom": 0.37, "mean_states_per_eV_per_atom_in_ranges_from_the_fermi_level": {"−1.5 to 0 eV": 0.4, "−0.3 to 0 eV": 0.34, "0 to 0.3 eV": 0.29, "0 to 1.5 eV": 0.45}, "shares_at_the_fermi_level_percent": {"Sm 5d": 48, "Re 5d": 26, "C 2p": 14, "the rest": 13}, "states_at_the_fermi_level_per_eV_per_atom_of_its_element": {"Sm 5d": 0.44, "Re 5d": 0.47, "C 2p": 0.13}}, "structure": {"cell": {"a": 6.644, "b": 5.262, "c": 10.067}, "sites": [["Sm", "4c", 0.0283, 0.25, 0.2138], ["Sm", "4c", 0.1855, 0.25, 0.5526], ["Re", "4c", 0.2276, 0.25, 0.8599], ["C", "4c", 0.3147, 0.25, 0.04], ["C", "4c", 0.4621, 0.25, 0.7414]], "relaxed_in": "r²SCAN", "starting_structure": "a calculated one from the Materials Project"}, "ground_state": {"method": "r²SCAN", "program": "our DFT code", "energy_above_hull_meV_per_atom": 0, "magnetic_order_without_4f_moments": "none"}, "notes_on_the_results": {"notes": ["Part of Sm 5d lies far down, among the s bands, which pull its lower mark down to −8.1 eV, so that isn't given as a value.", "Part of Re 5d lies far down, among the s bands, which pull its lower mark down to −7.1 eV, so that isn't given as a value.", "Within 1.5 eV of the Fermi level the density of states, per eV and atom and averaged over about 0.1 eV, is highest (0.69) at +1.30 eV. Within 1.5 eV of the Fermi level it is lowest (0.23) at +0.30 eV."]}, "run_times": {"this_property": ["Our DFT code, r²SCAN single point with density of states (20 atoms, 168 k-points, 910-point k-mesh for the density of states): 69 s on 16 vCPUs (AMD EPYC)."]}}